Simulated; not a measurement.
{"formula": "LiCd3PS6", "space_group": "Cc", "property": "electric field gradients and quadrupole couplings", "method": {"name": "r²SCAN", "program": "dft", "known_error": "In our tests on 74 crystals, 83 quadrupole couplings of various elements lay typically 10% from the measured ones, and within 25% four times in five, though small ones can be far off."}, "notes": ["The gradients are for atoms at rest. Vzz is the tensor's principal value of largest size. A coupling is the size of eQVzz/h, for the isotope's tabulated quadrupole moment Q (Stone, IAEA, INDC(NDS)-0833, 2021). A site's number counts its element's sites in the structure's order.", "The remaining notes are on the crystal's structure and ground state.", "The gap in r²SCAN is typically 20 to 30% too narrow, by our tests."], "caution": "Some of these results are doubtful; see the notes after them.", "structure": {"cell": {"a": 12.332, "b": 6.985, "c": 12.388, "beta": 110.93}, "sites": [["Li", "4a", 0, 0.1831, 0], ["Cd", "4a", 0.1385, 0.4342, 0.3546], ["Cd", "4a", 0.2837, 0.0913, 0.8551], ["Cd", "4a", 0.3101, 0.3638, 0.1562], ["P", "4a", 0.0627, 0.2673, 0.5972], ["S", "4a", 0.0162, 0.0309, 0.6683], ["S", "4a", 0.1764, 0.2567, 0.9643], ["S", "4a", 0.2405, 0.2602, 0.65], ["S", "4a", 0.3142, 0.2583, 0.3493], ["S", "4a", 0.4943, 0.2665, 0.9195], ["S", "4a", 0.4979, 0.0117, 0.6402]], "relaxed_in": "r²SCAN", "starting_structure": "a calculated one from the Open Quantum Materials Database"}, "values": {"sites": {"Li": {"Vzz_1e21_V_per_m2": 0.124, "asymmetry": 0.49, "Vzz_axis": "at 89° to its shortest bond (to S)", "isotope": "7Li", "quadrupole_coupling_size_MHz": 0.12, "highest_NQR_line_MHz": 0.062}, "Cd1": {"Vzz_1e21_V_per_m2": 8.21, "asymmetry": 0.96}, "Cd2": {"Vzz_1e21_V_per_m2": -12.8, "asymmetry": 0.79}, "Cd3": {"Vzz_1e21_V_per_m2": 13.5, "asymmetry": 0.95}, "P": {"Vzz_1e21_V_per_m2": 0.78, "asymmetry": 0.82}, "S1": {"Vzz_1e21_V_per_m2": 18.1, "asymmetry": 0.43, "isotope": "33S", "quadrupole_coupling_size_MHz": 30.4, "highest_NQR_line_MHz": 15.6}, "S2": {"Vzz_1e21_V_per_m2": -4.74, "asymmetry": 0.54, "isotope": "33S", "quadrupole_coupling_size_MHz": 7.95, "highest_NQR_line_MHz": 4.16}, "S3": {"Vzz_1e21_V_per_m2": 17.7, "asymmetry": 0.37, "isotope": "33S", "quadrupole_coupling_size_MHz": 29.6, "highest_NQR_line_MHz": 15.1}, "S4": {"Vzz_1e21_V_per_m2": -5.96, "asymmetry": 0.34, "isotope": "33S", "quadrupole_coupling_size_MHz": 10.0, "highest_NQR_line_MHz": 5.1}, "S5": {"Vzz_1e21_V_per_m2": 17.0, "asymmetry": 0.37, "isotope": "33S", "quadrupole_coupling_size_MHz": 28.6, "highest_NQR_line_MHz": 14.6}, "S6": {"Vzz_1e21_V_per_m2": 18.0, "asymmetry": 0.4, "isotope": "33S", "quadrupole_coupling_size_MHz": 30.2, "highest_NQR_line_MHz": 15.5}}}, "ground_state": {"method": "r²SCAN", "program": "dft", "energy_above_hull_meV_per_atom": 0, "magnetic_order": "none"}, "notes_on_the_results": {"notes": ["Where the asymmetry is near 1, Vzz's sign and axis say little."]}, "run_times": {"this_property": ["r²SCAN single point with electric field gradients (22 atoms, 81 k-points): 8 s on 16 vCPUs (AMD EPYC)."]}}